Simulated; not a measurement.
{"formula": "Ag3VF8", "space_group": "C222", "property": "lattice thermal conductivity", "of": {"temperature_K": 300}, "method": {"name": "harmonic phonons by finite displacements in r²SCAN", "program": "Our DFT code for the forces and phonopy 4.13 for the interpolation, with our own scripts for the force constants and sums", "known_error": "In our tests of r²SCAN, 11 of 136 crystals with a measured structure had an imaginary mode, and in 7 crystals whose lowest mode was at 20i to 73i cm⁻¹, VASP's lay within 9 cm⁻¹ of it."}, "notes": ["Wavevectors q are in the reciprocal axes of the conventional cell.", "The remaining notes are on the crystal's structure and ground state.", "r²SCAN can choose the wrong magnetic order, or give one to a crystal that really has none."], "caution": "Some of these results are doubtful; see the notes after them.", "values": {"conductivity_W_per_m_K": null}, "structure": {"cell": {"a": 5.492, "b": 10.96, "c": 7.077}, "sites": [["Ag", "2a", 0, 0, 0], ["Ag", "4k", 0.25, 0.25, 0.7611], ["V", "2d", 0, 0, 0.5], ["F", "4g", 0, 0.1918, 0], ["F", "4h", 0, 0.1671, 0.5], ["F", "8l", 0.2275, 0.012, 0.682]], "relaxed_in": "r²SCAN", "starting_structure": "a calculated one from the Alexandria database"}, "ground_state": {"method": "r²SCAN", "program": "our DFT code", "energy_above_hull_meV_per_atom": 83, "magnetic_order": "ferrimagnetic", "kind_of_order_is_decided_in_this_method": false}, "notes_on_the_results": {"notes": ["No conductivity was calculated, since the Boltzmann equation needs every phonon to be real.", "With so small a gap the electrons are smeared by 0.15 eV, as a metal's are, which can put some of them across it.", "There are imaginary modes at 6 of the 6 wavevectors that were calculated. The lowest calculated mode is 69i cm⁻¹ at q = (1/2, 1/2, 1/2). It has 61% of its kinetic energy on F and 38% on Ag. F moves furthest. So the crystal would distort at 0 K, unless zero-point motion prevents it. Heat can make such a structure stable, which harmonic phonons can't show.", "The remaining notes are on the crystal's structure and ground state.", "The magnetic order is undecided, since the lowest states are too close to rank with confidence.", "The gap depends on the order: in r²SCAN and on the same k-points, another state, with opposed spins and no net moment, has a gap that is 0.06 eV wider.", "In r²SCAN, a gap as narrow as this crystal's is often half the real one, or less."]}, "run_times": {"this_property": ["Our DFT code, r²SCAN single point, 92 runs (spin-polarised): from 34 s (12 atoms, 256 k-points) to 3.9 min (24 atoms, 128 k-points) on 16 vCPUs, summing to 2.9 h.", "phonopy, phonon spectrum and thermal properties from given force constants (12 atoms): 2 s on 4 vCPUs (Intel Xeon).", "phonopy, phonon density of states from given force constants (12 atoms): 2 s on 4 vCPUs (Intel Xeon).", "Together these used 46 vCPU-hours."]}}